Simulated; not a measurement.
{"formula": "NaSbS2", "space_group": "C2/m", "property": "electric field gradients and quadrupole couplings", "method": {"name": "r²SCAN", "program": "dft", "known_error": "In our tests on 74 crystals, 83 quadrupole couplings of various elements lay typically 10% from the measured ones, and within 25% four times in five, though small ones can be far off."}, "notes": ["The gradients are for atoms at rest. Vzz is the tensor's principal value of largest size. A coupling is the size of eQVzz/h, for the isotope's tabulated quadrupole moment Q (Stone, IAEA, INDC(NDS)-0833, 2021). A site's number counts its element's sites in the structure's order.", "Spin–orbit coupling is left out, which can move the gradients at and beside Sb. In our tests it moved some heavy elements' by next to nothing, and Bi's in Bi₂Se₃ by over half.", "The remaining notes are on the crystal's structure and ground state.", "A real form can lie above another if it is made at high pressure or temperature. DFT can also misrank two forms, as r²SCAN puts rutile above anatase, and hcp Co above bcc."], "caution": "The crystal's structure or ground state is in some doubt; see the notes after the results.", "structure": {"cell": {"a": 12.773, "b": 5.571, "c": 5.897, "beta": 116.07}, "sites": [["Na", "4i", 0.1268, 0, 0.374], ["Sb", "4i", 0.3668, 0, 0.084], ["S", "4i", 0.1371, 0, 0.8767], ["S", "4i", 0.3786, 0, 0.6862]], "relaxed_in": "r²SCAN", "starting_structure": "a calculated one from the Materials Project"}, "values": {"sites": {"Na": {"Vzz_1e21_V_per_m2": -0.66, "asymmetry": 0.68, "isotope": "23Na", "quadrupole_coupling_size_MHz": 1.67, "highest_NQR_line_MHz": 0.898}, "Sb": {"Vzz_1e21_V_per_m2": -24.3, "asymmetry": 0.07, "Vzz_axis": "towards a neighbouring S", "isotope": "121Sb", "quadrupole_coupling_size_MHz": 319, "highest_NQR_line_MHz": 95.7}, "S1": {"Vzz_1e21_V_per_m2": -11.9, "asymmetry": 0.56, "isotope": "33S", "quadrupole_coupling_size_MHz": 19.9, "highest_NQR_line_MHz": 10.5}, "S2": {"Vzz_1e21_V_per_m2": 13.0, "asymmetry": 0.44, "isotope": "33S", "quadrupole_coupling_size_MHz": 21.8, "highest_NQR_line_MHz": 11.2}}}, "ground_state": {"method": "r²SCAN", "program": "dft", "energy_above_hull_meV_per_atom": 27, "magnetic_order": "none"}, "notes_on_the_results": {"notes": ["By Löwdin's projections, Sb's p orbital along the axis of Vzz holds 0.87 electrons, and the two across it 0.75 each on average. These counts move charge from anions to cations, so they compare only between sites with like neighbours, and to about 0.03 electron. In our tests an imbalance of under 0.2 electron followed the gradient poorly.", "The remaining notes are on the crystal's structure and ground state.", "The crystal lies 27 meV per atom above another structure of this formula, one from the Materials Project in space group C2/c.", "Without spin–orbit coupling, a narrow gap in r²SCAN of a compound of Sb, Te, Hg or Tl can be too wide as well as too narrow."]}, "run_times": {"this_property": ["r²SCAN single point with electric field gradients (8 atoms, 200 k-points): 9 s on 4 vCPUs (AMD EPYC).", "r²SCAN single point (8 atoms, 200 k-points): 17 s on 4 vCPUs (AMD EPYC).", "Together these used 1.7 vCPU-minutes."]}}